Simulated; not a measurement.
{"formula": "BaMg2PtZn", "space_group": "I4mm", "property": "electric field gradients and quadrupole couplings", "method": {"name": "r²SCAN", "program": "dft", "known_error": "These runs use's own PAW data, which differ from the ground state's."}, "notes": ["The gradients are for atoms at rest. Vzz is the tensor's principal value of largest size. A coupling is the size of eQVzz/h, for the isotope's tabulated quadrupole moment Q (Stone, IAEA, INDC(NDS)-0833, 2021).", "Spin–orbit coupling is left out, which can move the gradients at and beside Pt. In our tests it moved some heavy elements' by next to nothing, and Bi's in Bi₂Se₃ by over half.", "We haven't compared a gradient at Pt with measurement, so the known error doesn't cover it."], "caution": "Some of these results are doubtful; see the notes after them.", "values": {"sites": {"Ba": {"Vzz_1e21_V_per_m2": 5.49, "asymmetry": 0.0, "isotope": "137Ba", "quadrupole_coupling_size_MHz": 31.3, "highest_NQR_line_MHz": 15.7}, "Mg": {"Vzz_1e21_V_per_m2": -1.09, "asymmetry": 0.56, "isotope": "25Mg", "quadrupole_coupling_size_MHz": 5.23, "highest_NQR_line_MHz": 1.49}, "Pt": {"Vzz_1e21_V_per_m2": -18.3, "asymmetry": 0.0, "Vzz_axis": "along c (towards a neighbouring Zn)"}, "Zn": {"Vzz_1e21_V_per_m2": -6.11, "asymmetry": 0.0, "isotope": "67Zn", "quadrupole_coupling_size_MHz": 18.0, "highest_NQR_line_MHz": 5.41}}}, "structure": {"cell": {"a": 4.482, "c": 12.08}, "sites": [["Ba", "2a", 0, 0, 0], ["Mg", "4b", 0, 0.5, 0.239], ["Pt", "2a", 0, 0, 0.6106], ["Zn", "2a", 0, 0, 0.3935]], "relaxed_in": "r²SCAN", "starting_structure": "a calculated one from the Open Quantum Materials Database"}, "ground_state": {"method": "r²SCAN", "program": "dft", "energy_above_hull_meV_per_atom": 53, "magnetic_order": "none"}, "notes_on_the_results": {"notes": ["By Löwdin's projections in the DFT code, Pt's d orbitals hold 9.41 electrons, and dxy + dx²−y² − (dxz + dyz)/2 − dz² is +0.02, with z along the axis of Vzz. These counts move charge from anions to cations, so they compare only between sites with like neighbours, and to about 0.03 electron. A positive imbalance makes Vzz more positive, but uneven p orbitals, which aren't counted, often outweigh it.", "The gradient at Pt is what is left of large parts that cancel.", "At Ba, Mg and Zn, a coarser mesh of k-points may change the gradient by up to a quarter, or by 0.04 × 10²¹ V/m² where it is small."]}, "run_times": {"this_property": ["r²SCAN single point with electric field gradients (5 atoms, 3,888 k-points): 1.8 min on 4 vCPUs (Intel Xeon).", "r²SCAN single point with electric field gradients on a coarser k-mesh as a check (5 atoms, 1,600 k-points): 50 s on 4 vCPUs (Intel Xeon).", "r²SCAN single point (5 atoms, 800 k-points): 21 s on 4 vCPUs (AMD EPYC).", "Together these used 12 vCPU-minutes."]}}